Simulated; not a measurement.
{"formula": "Nb4C2PS", "space_group": "P-6m2", "property": "Bader charges", "method": {"name": "r²SCAN, with Bader's analysis of the density", "program": "our DFT code", "known_error": "In our tests on over 100 crystals, our DFT code's and VASP's mean charges of an element differed by 0.01 e in the median, and by about 0.3 e at most, in perchlorates, where our DFT code's match a calculation with all the electrons."}, "notes": ["A Bader charge is not an oxidation state: in a salt it's usually smaller, and in an alloy it also counts how the atoms share the space.", "Our own script averages the atoms' charges, and gives any maximum of the density on a bond between two like atoms of a non-metal or metalloid to those atoms.", "Electrons between the atoms, as in an electride, count as an atom's unless the density has a maximum there."], "values": {"mean_charges_e": {"Nb": 1.57, "C": -1.87, "P": -1.28, "S": -1.25}, "mean_basin_volumes_Å3": {"Nb": 12.1, "C": 11.7, "P": 18.8, "S": 19.2}}, "structure": {"cell": {"a": 3.319, "c": 11.522}, "sites": [["Nb", "2g", 0, 0, 0.3437], ["Nb", "2h", "1/3", "2/3", 0.15], ["C", "2i", "2/3", "1/3", 0.2504], ["P", "1a", 0, 0, 0], ["S", "1d", "1/3", "2/3", 0.5]], "relaxed_in": "r²SCAN", "starting_structure": "a calculated one from the Open Quantum Materials Database"}, "ground_state": {"method": "r²SCAN", "program": "our DFT code", "energy_above_hull_meV_per_atom": 30, "magnetic_order": "none"}, "run_times": {"this_property": ["Our DFT code, r²SCAN single point with Bader charges (8 atoms, 1,125 k-points): 23 s on 4 vCPUs (AMD EPYC)."]}}